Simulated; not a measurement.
{"formula": "Ba3Sc2ZrO9", "space_group": "P-3m1", "property": "band gap", "method": {"name": "HSE06, without phonons or spin–orbit coupling", "program": "dft", "known_error": "In our tests HSE06 and r²SCAN disagreed on which magnets are half-metals, as on Co₂MnSi and Co₂FeSi, and we have no test of one spin's gap against measurement."}, "notes": ["HSE06 exaggerates a metal's splitting of the spins, and can make a half-metal of one that really has no such gap, or no moments.", "The calculation keeps the crystal's symmetry, so it could miss a gap that needs orbitals or charges to order, or atoms to pair.", "The remaining notes are on the crystal's structure and ground state.", "r²SCAN can give a metal moments that are too large, or that the real one lacks, and can choose the wrong order."], "caution": "The crystal's structure or ground state is in some doubt; see the notes after the results.", "values": {"band_gap_eV": 0.0, "gap_of_one_spin_eV": 5.79, "sizes_of_the_largest_moments_within_atomic_spheres_μB": {"O": 0.44}}, "structure": {"cell": {"a": 5.922, "c": 7.27}, "sites": [["Ba", "1a", 0, 0, 0], ["Ba", "2d", "1/3", "2/3", 0.33], ["Sc", "2d", "1/3", "2/3", 0.83], ["Zr", "1b", 0, 0, 0.5], ["O", "3e", 0.5, 0, 0], ["O", "6i", 0.1661, 0.8339, 0.6666]], "relaxed_in": "r²SCAN", "starting_structure": "a calculated one from the Alexandria database"}, "ground_state": {"method": "r²SCAN", "program": "dft", "energy_above_hull_meV_per_atom": 67, "band_gap_eV": 0.0, "magnetic_order": "ferromagnetic"}, "notes_on_the_results": {"notes": ["It is a half-metal in HSE06: the majority spin has a gap of 5.79 eV, with the Fermi level about 0.6 eV above the gap's lower edge.", "In r²SCAN it is a half-metal too.", "The remaining notes are on the crystal's structure and ground state.", "The ground state's Fermi level lies about 0.4 eV below a gap of about 4.1 eV, with 2 holes between them for every 15 atoms. The crystal's carriers and moments are those of holes in its anions' p bands. A functional without exact exchange spreads such holes too far, and so can a hybrid on the same symmetric structure. A real crystal would probably trap them, on single anions or in bonds between two, and not be a magnetic metal."]}, "run_times": {"this_property": ["HSE06 single point with band energies (15 atoms, 100 k-points, bands at 6 k-points, spin-polarised): 10 min on 16 vCPUs (AMD EPYC)."]}}